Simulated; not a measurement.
{"formula": "NbWIr6", "space_group": "P-6m2", "property": "Mössbauer parameters", "of": {"nucleus": "193Ir"}, "method": {"name": "r²SCAN", "program": "dft", "known_error": "These runs use's own PAW data, which differ from the ground state's."}, "notes": ["Spin–orbit coupling is left out, which can move the gradients at and beside W and Ir. In our tests it moved some heavy elements' by next to nothing, and Bi's in Bi₂Se₃ by over half."], "values": {"sites": {"Ir1": {"isomer_shift_mm_per_s": 0.52, "quadrupole_splitting_mm_per_s": -1.28, "Vzz_1e21_V_per_m2": -8.25, "asymmetry": 0.24, "Vzz_axis": "along c"}, "Ir2": {"isomer_shift_mm_per_s": 0.46, "quadrupole_splitting_mm_per_s": -1.12, "Vzz_1e21_V_per_m2": -7.2, "asymmetry": 0.21, "Vzz_axis": "along c"}}, "mean_isomer_shift_mm_per_s": 0.49}, "structure": {"cell": {"a": 5.53, "c": 4.418}, "sites": [["Nb", "1a", 0, 0, 0], ["W", "1d", "1/3", "2/3", 0.5], ["Ir", "3j", 0.5, 0.5, 0], ["Ir", "3k", 0.8303, 0.1697, 0.5]], "relaxed_in": "r²SCAN", "starting_structure": "a calculated one from the Open Quantum Materials Database"}, "ground_state": {"method": "r²SCAN", "program": "dft", "energy_above_hull_meV_per_atom": 0, "magnetic_order": "none"}, "notes_on_the_results": {"notes": ["The parameters are for atoms at rest. Velocities are for the γ ray of 73 keV. The splitting has the sign of eQVzz, for the ground level's tabulated quadrupole moment Q of +751 mb (Stone, IAEA, INDC(NDS)-0833, 2021). A site's number counts its element's sites in the structure's order.", "By Löwdin's projections in the DFT code, Ir1's d orbitals hold 7.87 electrons, and dxy + dx²−y² − (dxz + dyz)/2 − dz² is +0.04, with z along the axis of Vzz; Ir2's d orbitals hold 7.87 electrons, and dxy + dx²−y² − (dxz + dyz)/2 − dz² is −0.01, with z along the axis of Vzz. These counts move charge from anions to cations, so they compare only between sites with like neighbours, and to about 0.03 electron. A positive imbalance makes Vzz more positive, but uneven p orbitals, which aren't counted, often outweigh it.", "The isomer shift is against Ir metal, from the density at the nucleus by a straight line that is fitted to the measured shifts of 7 sites. So few sites make the known error itself unsure, and five of them are complex ions, which we calculated in salts of our own choice."]}, "run_times": {"this_property": ["r²SCAN single point with electric field gradients (8 atoms, 4,275 k-points): 2.6 min on 4 vCPUs (Intel Xeon).", "r²SCAN single point with electric field gradients on a coarser k-mesh as a check (8 atoms, 2,160 k-points): 39 s on 4 vCPUs (Intel Xeon).", "r²SCAN single point (8 atoms, 891 k-points): 25 s on 4 vCPUs (AMD EPYC).", "Together these used 15 vCPU-minutes."]}}